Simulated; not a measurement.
{"series": "tailed-C7* (tailed-C7 is a ring of six bare carbon atoms with a seventh on it, C7), on the clean faces of conductors", "what_changes": "the face", "about": "These values are gathered from the members' own records, and the series may have further members that aren't given here. A pair of members is compared in the methods that have both. The methods disagree on it if two put it in opposite orders, each by more than any stated margin, and it's otherwise too close to tell if one is within that margin. Signs are counted likewise. A percentage is null where the mean size is within the margin. Agreement between methods doesn't show that they're right.", "quantities": [{"quantity": "the energy of 7 CH4(g) → tailed-C7* + 14 H2(g), in eV", "methods_and_checks": ["Plane-wave PAW DFT. rev-vdW-DF2 made the structures and vibrations, from starts that learned potentials proposed, and r²SCAN+rVV10, optB88-vdW and RPBE are single points on those structures. optB88-vdW is close kin to rev-vdW-DF2, so their agreement shows little, and RPBE has no dispersion, so it binds large fragments too weakly. A star marks what is adsorbed. Each fragment is alone in its cell on a clean face, where a film that grows is crowded and rough. Energies are electronic, with no zero-point energy unless they say so. Against 9 binding energies of H, O and small molecules on Ru, Rh and Ir, derived from measurements, the mean absolute error was 0.33 eV (29% of the mean size) in rev-vdW-DF2, 0.49 (43%) in r²SCAN+rVV10, 0.33 (29%) in optB88-vdW and 0.29 (25%) in RPBE. In rev-vdW-DF2, all of them were too strong. RPBE's error is mostly that of NH₃ and two alkanes, which it binds too weakly or not at all. In rev-vdW-DF2, 7 differences between them of over 0.2 eV (0.61 on average) were 25% off, and 100% had the right sign. So rev-vdW-DF2 missed our pass mark (0.2 eV and 25%, with differences under 50% off and 85% right in sign). Trends between faces are barely tested. No measured case had a halogen, a precursor or a large ligand, or was on Mo or a compound. No measured case had B, Si, P, a bare cluster or a C–C scission, and the error in an energy of formation grows with each atom."], "members": [{"member": "Ir(111)", "rev-vdW-DF2": 13.22, "r²SCAN+rVV10": 14.26, "optB88-vdW": 13.51, "RPBE": 15.56}, {"member": "Ir(211)", "rev-vdW-DF2": 11.51, "r²SCAN+rVV10": 12.48, "optB88-vdW": 11.76, "RPBE": 13.98}, {"member": "Mo(110)", "rev-vdW-DF2": 8.64, "r²SCAN+rVV10": 9.6, "optB88-vdW": 9.0, "RPBE": 10.91}, {"member": "Mo(321)", "rev-vdW-DF2": 8.83, "r²SCAN+rVV10": 9.85, "optB88-vdW": 9.26, "RPBE": 11.23}, {"member": "Rh(111)", "rev-vdW-DF2": 13.04, "r²SCAN+rVV10": 14.13, "optB88-vdW": 13.33, "RPBE": 15.42}, {"member": "Rh(211)", "rev-vdW-DF2": 11.41, "r²SCAN+rVV10": 12.47, "optB88-vdW": 11.72, "RPBE": 13.91}, {"member": "Ru(0001)", "rev-vdW-DF2": 11.87, "r²SCAN+rVV10": 13.04, "optB88-vdW": 12.23, "RPBE": 14.23}, {"member": "Ru(10-15)", "rev-vdW-DF2": 10.33, "r²SCAN+rVV10": 11.43, "optB88-vdW": 10.68, "RPBE": 12.81}], "agreement": {"margin": 0.05, "all methods but RPBE": {"on_each_member's_sign": {"agree": 8, "disagree": 0}, "on_each_pair's_order": {"agree": 27, "disagree": 0, "too_close_to_tell": 1}}, "all methods": {"on_each_member's_sign": {"agree": 8, "disagree": 0}, "on_each_pair's_order": {"agree": 27, "disagree": 0, "too_close_to_tell": 1}}, "r²SCAN+rVV10 against rev-vdW-DF2": {"on_each_member's_sign": {"agree": 8, "disagree": 0}, "on_each_pair's_order": {"agree": 27, "disagree": 0, "too_close_to_tell": 1}, "mean_difference": 1.05, "mean_absolute_difference_as_percent_of_the_mean_size": 9.5, "mean_absolute_difference_in_changes_between_members_as_percent_of_their_mean_size": 4.1}, "optB88-vdW against rev-vdW-DF2": {"on_each_member's_sign": {"agree": 8, "disagree": 0}, "on_each_pair's_order": {"agree": 27, "disagree": 0, "too_close_to_tell": 1}, "mean_difference": 0.33, "mean_absolute_difference_as_percent_of_the_mean_size": 3.0, "mean_absolute_difference_in_changes_between_members_as_percent_of_their_mean_size": 3.2}, "RPBE against rev-vdW-DF2": {"on_each_member's_sign": {"agree": 8, "disagree": 0}, "on_each_pair's_order": {"agree": 28, "disagree": 0}, "mean_difference": 2.4, "mean_absolute_difference_as_percent_of_the_mean_size": 21.6, "mean_absolute_difference_in_changes_between_members_as_percent_of_their_mean_size": 4.6}}}]}